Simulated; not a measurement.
{"formula": "CrRh2O6", "space_group": "P-31m", "property": "relaxed structure and formation energy", "method": {"name": "r²SCAN", "program": "dft", "known_error": "On oxides and halides in our tests, it missed measured formation enthalpies by 0.07 eV per atom and volumes by 1% on average. Its competing phases and elements may have used any of our builds. Put on one zero, their energies agreed within 0.13 meV per atom in nine of ten, but about one magnetic run in fifty ended in another state."}, "notes": ["A learned potential took the relaxation's first steps, and DFT finished it. No distortion of lower symmetry was looked for, except any that an order of spins or orbitals brings, so the crystal may be unstable against one.", "The hull is built from a list of measured and predicted phases of these elements, in the same method. Most of those were relaxed by a learned potential and then loosely by DFT, which in a few left the potential's cell as it was.", "In our tests the cohesive energies of 22 transition metals missed by 0.4 eV per atom on average, and a compound carries its elements' errors in proportion.", "The states at the Fermi level are averaged over about 0.1 eV.", "Without a U, r²SCAN can turn an insulating oxide or halide with moments into a metal.", "The calculation leaves out spin–orbit coupling, which is strong on Rh, and can change or remove the moments, and with them the order and any gap.", "r²SCAN can give a metal moments that are too large, or that the real one lacks, and can choose the wrong order."], "values": {"formation_energy_eV_per_atom": -1.242, "energy_above_hull_meV_per_atom": 125, "cohesive_energy_eV_per_atom": 4.73, "band_gap_eV": 0.0, "states_at_fermi_level_per_eV_per_atom": 0.35, "unenhanced_sommerfeld_coefficient_mJ_per_K2_per_mol_of_atoms": 0.82, "density_g_per_cm3": 6.6, "volume_Å3_per_atom": 9.89, "magnetic_order": "ferrimagnetic", "kind_of_order_is_decided_in_this_method": true, "net_moment_μB_per_formula_unit": 0.0, "dimensions_of_bonding": 3, "is_polar": false, "nearest_neighbours_Å": {"Cr–O": 1.93, "Rh–O": 1.97}, "neighbours": {"Cr": "6 O at 1.93 Å [CrO₆ octahedron, angles 85 to 95°]", "Rh": "6 O at 1.97 Å [RhO₆ octahedron, angles 86 to 93°]", "O": "1 Cr at 1.93 Å and 2 Rh at 1.97 Å"}, "shortest_distances_of_other_pairs_Å": {"Rh–Rh": 2.86, "Cr–Rh": 3.54}, "lowest_mixture_of_other_formulas": [{"formula": "RhO2", "space_group": "P4_2/mnm", "share_of_atoms": 0.667, "formation_energy_eV_per_atom": -0.956, "structure_is_from": "the Materials Project"}, {"formula": "CrO2", "space_group": "P4_2/mnm", "share_of_atoms": 0.333, "formation_energy_eV_per_atom": -2.185, "structure_is_from": "the Materials Project"}], "energy_above_that_mixture_meV_per_atom": 124}, "structure": {"cell": {"a": 4.951, "c": 4.192}, "sites": [["Cr", "1a", 0, 0, 0], ["Rh", "2d", "1/3", "2/3", 0.5], ["O", "6k", 0.3314, 0, 0.2442]], "relaxed_in": "r²SCAN", "before_relaxation": {"source": "a calculated one from the Alexandria database", "space_group": "P-31m", "cell": {"a": 5.065, "c": 4.295}, "sites": [["Cr", "1a", 0, 0, 0], ["Rh", "2d", "1/3", "2/3", 0.5], ["O", "6k", 0.339, 0, 0.2477]]}}, "notes_on_the_results": {"notes": ["Through its 6 O, Cr shares corners with 12 Rh. Through its 6 O, Rh shares edges with 3 Rh, and corners with 6 Cr.", "The formation energy is relative to antiferromagnetic bcc Cr, fcc Rh and O₂ molecules.", "The crystal lies 125 meV per atom above another structure of this formula, one built by analogy with a form of Rh₂MoO₆, in space group P4_2/mnm. That structure has a formation energy of −1.367 eV per atom and 10.1 Å³ per atom, and is listed with 18 atoms in its primitive cell. On its own mesh of k-points, that structure's gap is zero in r²SCAN (a full calculation may find another magnetic order, and a gap that differs by about 1 eV)."]}, "run_times": {"relaxation_and_ground_state": ["The learned potential PET-OMat, first guess at the structure, which DFT may not use (9 atoms): 13 s on 4 vCPUs (AMD EPYC).", "r²SCAN single point, 4 runs (9 atoms, spin-polarised): from 64 s (150 k-points) to 2.1 min (392 k-points, light settings) on 4 vCPUs, summing to 6.0 min.", "r²SCAN relaxation, 4 runs: from 9 s (9 atoms, 576 k-points, 6 steps) to 43 s (36 atoms, 120 k-points, spin-polarised, 6 steps) on 16 vCPUs, summing to 81 s.", "r²SCAN single point, 14 runs (light settings): from 4 s (9 atoms, 324 k-points) to 20 s (9 atoms, 252 k-points, spin-polarised) on 4 vCPUs, summing to 2.6 min.", "r²SCAN single point, 12 runs (spin-polarised): from 6 s (18 atoms, 196 k-points, light settings) to 88 s (36 atoms, 224 k-points) on 16 vCPUs, summing to 3.5 min.", "r²SCAN single point with band energies, 2 runs (9 atoms, 1,200 k-points, spin-polarised): 7 s (bands at 15 k-points) and 13 s (bands at 301 k-points) on 16 vCPUs (AMD EPYC).", "Together these used 2.0 vCPU-hours."]}}